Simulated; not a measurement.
{"formula": "Ca3Ga2P4", "space_group": "C2/c", "property": "point defect", "of": {"defect": "Cr on Ga's site"}, "method": {"name": "r²SCAN supercell at one k-point, searched from several starting structures in PBEsol, corrected for its size, and set against HSE06's band edges", "program": "VASP 6.6.1, with our DFT code for the band edges and the permittivity, and pydefect 0.10.1 for the correction", "known_error": "Twenty-nine levels of Ti to Cu, nearly all in tetrahedral semiconductors, were 0.2 eV from measured ones on average, but both in gaps of over 3.5 eV were 0.8 too high; formation energies were 0.5 eV off for Schottky and Frenkel pairs, nearly all in halides, and a like calculation of neutral oxygen vacancies was 0.8 eV off."}, "notes": ["Charges from +3 to −3 were calculated, in a supercell of 54 atoms whose images lie 9.9 Å apart. There, at one mean-value k-point, away from Γ, VASP relaxed 38 defect structures with PBEsol, and then, with r²SCAN, the best at each charge that the defect held. A relaxation stops, often at its first step in the second functional, once it is predicted to gain under 4 meV more in the first or 8 meV in the second, and that gain is counted. One that runs out of steps may have up to 50 meV left. The size correction (after Kumagai and Oba) uses a static permittivity of 15 to 24 by axis.", "Where Cr has a partly filled d or f shell, its levels are less sure, since r²SCAN misplaces such a shell.", "The remaining notes are on the crystal's structure and ground state.", "The gap in r²SCAN is typically 20 to 30% too narrow, by our tests."], "caution": "Some of these results are doubtful; see the notes after them.", "structure": {"cell": {"a": 12.619, "b": 9.851, "c": 6.454, "beta": 91.02}, "sites": [["Ca", "4e", 0, 0.1004, 0.25], ["Ca", "8f", 0.1215, 0.3728, 0.9759], ["Ga", "8f", 0.2026, 0.1213, 0.5918], ["P", "8f", 0.1141, 0.3279, 0.4785], ["P", "8f", 0.1539, 0.088, 0.9382]], "relaxed_in": "r²SCAN", "starting_structure": "a calculated one from the Materials Project"}, "values": {"host_band_gap_eV": 1.69, "stable_charges": [1, 0, -1, -2], "transition_levels": [{"charges": "+1/0", "above_valence_band_eV": 0.27, "below_conduction_band_eV": 1.41}, {"charges": "0/-1", "above_valence_band_eV": 0.65, "below_conduction_band_eV": 1.03}, {"charges": "-1/-2", "above_valence_band_eV": 1.21, "below_conduction_band_eV": 0.48}], "formation_energy_with_fermi_level_at_valence_band_top_eV": {"+2": 0.79, "+1": 0.39, "0": 0.66, "-1": 1.31, "-2": 2.52, "-3": 4.65}, "formation_energy_with_fermi_level_in_mid_gap_eV": 0.47, "growth_for_these_energies": {"favours_the_defect": "most", "chemical_potentials_from_elements_at_0_K_eV": {"Cr": -0.37, "Ga": -0.31}, "in_equilibrium_with": ["solid Ca₃GaP₃ (structure by analogy)", "solid CrP from the Materials Project"]}, "unpaired_electrons": {"+1": 2, "0": 3, "-1": 4, "-2": 5}, "capture_of_a_carrier": {"charge_before": 0, "captures": "electron", "zero_phonon_line_eV": 1.03, "relaxation_energy_eV": 0.27, "mean_phonon_energy_meV": 32, "huang_rhys_factor": 8.6, "classical_barrier_to_nonradiative_capture_eV": 0.53, "emission_peak_if_radiative_eV": 0.76, "emission_width_at_300_K_eV": 0.3}}, "ground_state": {"method": "r²SCAN", "program": "our DFT code", "energy_above_hull_meV_per_atom": 0, "magnetic_order": "none"}, "notes_on_the_results": {"notes": ["Aligned by the mean electrostatic potential, HSE06's valence-band top lies 0.22 eV below r²SCAN's, and its conduction-band bottom 0.15 eV above r²SCAN's, whose gap is 1.31 eV with the supercell's settings. Unless it is said below, a deep level stays put while those edges move, so its depth changes by that edge's shift.", "At a charge of +1, with two unpaired electrons and 86% of the atoms' spin on one Cr, it has 4 P at 2.29 to 2.33 Å, where Ga had 4 P at 2.35 to 2.43 Å. At a charge of 0, with three unpaired electrons and 88% of the atoms' spin on one Cr, it has 4 P at 2.35 to 2.40 Å and 1 Ga at 2.85 Å, where Ga had 4 P at 2.35 to 2.43 Å. At a charge of −1, with four unpaired electrons and 91% of the atoms' spin on one Cr, it has 4 P at 2.39 to 2.48 Å and 1 Ga at 2.87 Å, where Ga had 4 P at 2.35 to 2.43 Å and 1 Ga at 3.05 Å. At a charge of −2, with five unpaired electrons and 90% of the atoms' spin on one Cr, it has 4 P at 2.46 to 2.52 Å and 1 Ga at 2.78 Å, where Ga had 4 P at 2.35 to 2.43 Å.", "At a charge of 0 the defect can capture an electron from the conduction-band bottom, which frees 1.03 eV. The atoms then move, by 1.8 amu^½ Å in mass-weighted distance, and give 0.27 eV to phonons, so the emission peaks at 0.76 eV. Of that relaxation, 0.10 eV is the correction for the cell's size, mostly for the ions' polarisation beyond it. The motion and its forces are only those within the cell. By the forces that set off that motion, the phonons' mean energy is 32 meV, and so the Huang–Rhys factor is 8.6. That makes the band 0.22 eV wide at half its height in the cold, and 0.30 eV at 300 K. The two states' parabolas cross 0.53 eV up, which is the classical barrier to capture without light. Any error in HSE06's gap passes into these energies. Stiff modes rule the phonons' mean energy, so the Huang–Rhys factor is a lower bound. This isn't the light of a transition within Cr's own d or f shells, which wasn't calculated. In our tests in GaN, this method's emission peaks were 0.15 to 0.9 eV too low.", "With the Fermi level at the valence-band top, the formation energy is 1.72 eV at a charge of +3. By these runs that charge is never stable, and in a larger cell the defect may not keep it.", "With the Fermi level less than 0.43 eV below the conduction-band bottom its energy is below zero, so it would form until it had pushed the Fermi level back.", "At a charge of −3, where it isn't stable, the last carriers may be the band's own, which only so small a cell holds near the defect. Only the nearest neighbours are listed, so longer bonds may be left out."]}, "run_times": {"this_property": ["Our DFT code, r²SCAN single point (18 atoms, 24 k-points): 9 s on 4 vCPUs (AMD EPYC).", "Our DFT code, HSE06 single point with band energies (18 atoms, 50 k-points, bands at 3 k-points): 3.1 min on 32 vCPUs (AMD EPYC).", "Our DFT code, r²SCAN single point with band energies (18 atoms, 50 k-points, bands at 4 k-points): 15 s on 4 vCPUs (AMD EPYC).", "Our DFT code, r²SCAN DFPT Γ-point phonons, permittivity and Born charges with their ground state (18 atoms, 72 k-points, further k-points of its own for the field's response): 3.2 min on 16 vCPUs (AMD EPYC).", "pydefect, finite-size charge corrections, 41 runs: 2 to 4 s each on 4 vCPUs (Intel Xeon), summing to 84 s.", "Its runs, timed or not, include those on the perfect crystal, and any on an element, but not those behind its hull of competing phases."]}}